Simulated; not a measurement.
{"formula": "CuScF5", "space_group": "C2/c", "property": "magnetic ground state among collinear orders", "method": {"name": "r²SCAN+U (U = 3 eV on Cu)", "program": "dft", "known_error": "It can choose the wrong order, or give one to a crystal that really has none, and on three antiferromagnets of divalent Cu in our tests, r²SCAN with a U made the strongest coupling 1.3 to 1.9 times the measured one. Its competing phases and elements may have used any of our builds. Put on one zero, their energies agreed within 0.13 meV per atom in nine of ten, but about one magnetic run in fifty ended in another state."}, "notes": ["The moments are spins alone, and a site's is that within a sphere whose radius is about 0.4 of its atom's shortest bond.", "A label such as F3 counts that element's sites, in the structure's order.", "In our tests on five chlorides and bromides, the gap in r²SCAN with a U was up to 1.5 eV too narrow. We have tested no fluoride, whose gap may be several eV too narrow."], "caution": "Some of these results are doubtful; see the notes after them.", "values": {"magnetic_order": "antiferromagnetic", "kind_of_order_is_decided_in_this_method": true, "net_moment_μB_per_formula_unit": 0.0, "site_moments_μB": {"Cu": [0.81, -0.81], "F3": [0.04, -0.04]}, "list_of_orders": [{"order": "spins opposed in all of the Cu–Cu pairs at 3.40 Å and all at 5.38 Å", "energy_meV_per_magnetic_atom": -6.1}, {"order": "the ground state's order (spins opposed in all of the Cu–Cu pairs at 3.40 Å and none at 5.38 Å)", "energy_meV_per_magnetic_atom": -6.1}, {"order": "spins opposed in half of the Cu–Cu pairs at 3.40 Å and none at 5.38 Å", "energy_meV_per_magnetic_atom": -3.0}, {"order": "spins opposed in half of the Cu–Cu pairs at 3.40 Å and all at 5.38 Å", "energy_meV_per_magnetic_atom": -3.0}, {"order": "parallel spins", "energy_meV_per_magnetic_atom": 0}]}, "structure": {"cell": {"a": 8.271, "b": 6.876, "c": 6.804, "beta": 111.9}, "sites": [["Cu", "4a", 0, 0, 0], ["Sc", "4e", 0, 0.4458, 0.25], ["F", "4e", 0, 0.1321, 0.25], ["F", "8f", 0.0148, 0.3317, 0.9582], ["F", "8f", 0.2405, 0.0474, 0.6347]], "relaxed_in": "r²SCAN+U (U = 3 eV on Cu)", "starting_structure": "a calculated one from the Alexandria database"}, "ground_state": {"method": "r²SCAN+U", "program": "dft", "energy_above_hull_meV_per_atom": 31}, "notes_on_the_results": {"notes": ["By their coarse meshes of k-points, the list's energies can be several meV off.", "Spins are opposed in all of the Cu–Cu pairs at 3.40 Å. The spins form alternating (001) layers, 3.2 Å apart.", "This is the lowest state found from eight collinear starts. The list's distances and energies, per Cu, are from rougher runs with fewer k-points, on the structure relaxed from parallel spins. With the full k-points, and relaxed only where that promised a gain, this state lies 6.1 meV per Cu below parallel spins. Relaxing this order promised next to no gain, so its structure is the one to which the parallel start relaxed. The list leaves out further states, from −0.8 up.", "The electrons with a U may settle in several states, and this is the lowest that a search found in this cell."]}}